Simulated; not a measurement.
{"formula": "AuScTe2", "space_group": "P-42_1m", "property": "Mössbauer parameters", "of": {"nucleus": "197Au"}, "method": {"name": "r²SCAN+rVV10", "program": "dft", "known_error": "Those of linear gold(I) were 11 to 38% too small, and those of square-planar gold(III) up to 1.9 mm/s off, most of all where the measured one is near zero."}, "notes": ["Spin–orbit coupling is left out, which can move the gradients at and beside Au and Te. In our tests it moved some heavy elements' by next to nothing, and Bi's in Bi₂Se₃ by over half.", "The remaining notes are on the crystal's structure and ground state.", "The ground state's two gaps alone don't show whether spin–orbit coupling has inverted the bands.", "Without spin–orbit coupling, a narrow gap in r²SCAN+rVV10 of a compound of Sb, Te, Hg or Tl can be too wide as well as too narrow.", "With spin–orbit coupling a gap in r²SCAN+rVV10 is usually too narrow, unless the bands are inverted, so it needn't be nearer the real one than the gap without."], "structure": {"cell": {"a": 6.575, "c": 4.742}, "sites": [["Au", "2a", 0, 0, 0], ["Sc", "2c", 0, 0.5, 0.1677], ["Te", "4e", 0.1998, 0.6998, 0.6944]], "relaxed_in": "r²SCAN+rVV10", "starting_structure": "a calculated one from the Alexandria database"}, "values": {"sites": {"Au": {"isomer_shift_mm_per_s": null, "quadrupole_splitting_mm_per_s": 0.71, "Vzz_1e21_V_per_m2": 6.72, "asymmetry": 0, "Vzz_axis": "along c"}}}, "ground_state": {"method": "r²SCAN+rVV10", "program": "dft", "energy_above_hull_meV_per_atom": 61, "magnetic_order": "none"}, "notes_on_the_results": {"notes": ["The parameters are for atoms at rest. Velocities are for the γ ray of 77.3 keV. The splitting has the sign of eQVzz, for the ground level's tabulated quadrupole moment Q of +547 mb (Stone, IAEA, INDC(NDS)-0833, 2021).", "At Au the isomer shift comes out as −0.25 mm/s.", "By Löwdin's projections in the DFT code, Au's d orbitals hold 9.76 electrons, and dxy + dx²−y² − (dxz + dyz)/2 − dz² is −0.03, with z along the axis of Vzz. These counts move charge from anions to cations, so they compare only between sites with like neighbours, and to about 0.03 electron. A positive imbalance makes Vzz more positive, but uneven p orbitals, which aren't counted, often outweigh it.", "The isomer shift is against a source in Pt, from the density at the nucleus by a straight line that is fitted to the measured shifts of 12 sites. It misses those by nearly a fifth of their range, so the shift isn't given as a value."]}, "run_times": {"this_property": ["r²SCAN+rVV10 single point with electric field gradients (8 atoms, 180 k-points): 28 s on 4 vCPUs (Intel Xeon).", "r²SCAN+rVV10 single point (8 atoms, 180 k-points): 27 s on 4 vCPUs (AMD EPYC).", "Together these used 3.7 vCPU-minutes."]}}